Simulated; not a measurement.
{"formula": "ZnInAsTe", "space_group": "R3m", "property": "a calculation that gave no result", "of": {"calculation": "a switching path"}, "method": {"name": "a switching path, for the crystal as relaxed in r²SCAN+rVV10", "program": "The DFT code for the ground state"}, "notes": ["The remaining notes are on the crystal's structure and ground state.", "Without spin–orbit coupling, a narrow gap in r²SCAN+rVV10 of a compound of Sb, Te, Hg or Tl can be too wide as well as too narrow.", "With spin–orbit coupling a gap in r²SCAN+rVV10 is usually too narrow, so it needn't be nearer the real one than the gap without."], "structure": {"cell": {"a": 4.303, "c": 21.095}, "sites": [["Zn", "3a", 0, 0, 0], ["In", "3a", 0, 0, 0.4875], ["As", "3a", 0, 0, 0.1149], ["Te", "3a", 0, 0, 0.6227]], "relaxed_in": "r²SCAN+rVV10", "starting_structure": "a calculated one, made by putting other elements into a structure from the Materials Project or the Crystallography Open Database and relaxing it with the learned potential PET-OMat"}, "ground_state": {"method": "r²SCAN+rVV10", "program": "dft", "energy_above_hull_meV_per_atom": 10, "magnetic_order": "none"}, "notes_on_the_results": {"notes": ["The polarisation would be the change from a reference, a non-polar structure halfway to the reversed crystal, and each one that DFT was given couldn't be relaxed, or changed too far as it relaxed. The search found only far references, which take a large shear, or a shift of over 1.2 Å for some atom or 0.56 Å as a root mean square. A real crystal may well not switch by so long a route."]}, "run_times": {"this_calculation": ["r²SCAN+rVV10 relaxation (4 atoms, 160 k-points, 14 steps): 24 s on 4 vCPUs (AMD EPYC).", "r²SCAN+rVV10 relaxation, 2 runs (4 atoms, 5 steps): 10 s (392 k-points) and 11 s (2,268 k-points) on 16 vCPUs (AMD EPYC).", "Together these used 7.2 vCPU-minutes."]}}